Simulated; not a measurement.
{"formula": "IrBiSb", "space_group": "P2_1/c", "property": "Mössbauer parameters", "of": {"nucleus": "121Sb"}, "method": {"name": "r²SCAN", "program": "dft", "known_error": "In our tests its isomer shifts missed 16 measured ones by 0.5 mm/s on average, and its quadrupole couplings missed 83 measured ones of various elements, three of them Sb's, by 10% in the median."}, "notes": ["The parameters are for atoms at rest. Velocities are for the γ ray of 37.13 keV. The coupling is eQVzz, for the ground level's tabulated quadrupole moment Q of −543 mb (Stone, IAEA, INDC(NDS)-0833, 2021).", "The isomer shift is against InSb, from the density at the nucleus by a straight line that is fitted to the measured shifts of 16 sites. In our tests that line put InSb itself at +0.47 mm/s, and not at zero. How well it ranks similar crystals hasn't been tested.", "Spin–orbit coupling is left out, which can move the gradients at and beside Ir, Bi and Sb. In our tests it moved some heavy elements' by next to nothing, and Bi's in Bi₂Se₃ by over half.", "The remaining notes are on the crystal's structure and ground state.", "Without spin–orbit coupling, the gap in r²SCAN of a compound of Pb, Bi or Po can be far wider than the real one, as it is in PbTe and Bi₂Te₃."], "values": {"sites": {"Sb": {"isomer_shift_mm_per_s": 0.29, "quadrupole_coupling_mm_per_s": 7.68, "Vzz_1e21_V_per_m2": -17.5, "asymmetry": 0.51, "Vzz_axis": "at 21° to its shortest bond (to Ir)"}}}, "structure": {"cell": {"a": 6.804, "b": 6.716, "c": 6.877, "beta": 114.97}, "sites": [["Ir", "4e", 0.2182, 0.0074, 0.2076], ["Bi", "4e", 0.351, 0.6362, 0.1263], ["Sb", "4e", 0.1524, 0.1391, 0.8278]], "relaxed_in": "r²SCAN", "starting_structure": "a calculated one, made by putting other elements into a structure from the Materials Project or the Crystallography Open Database and relaxing it with the learned potential PET-OMat"}, "ground_state": {"method": "r²SCAN", "program": "dft", "energy_above_hull_meV_per_atom": 0, "magnetic_order": "none"}, "notes_on_the_results": {"notes": ["By Löwdin's projections, Sb's valence shell holds 1.67 s and 3.26 p electrons, of which the p orbital along the axis of Vzz holds 1.18 electrons, and the two across it 1.04 each on average. These counts move charge from anions to cations, so they compare only between sites with like neighbours, and to about 0.03 electron. In our tests an imbalance of under 0.2 electron followed the gradient poorly. In a few test crystals an s electron was worth about −19 mm/s of shift, and a p electron +1."]}, "run_times": {"this_property": ["r²SCAN single point with electric field gradients (12 atoms, 300 k-points): 12 s on 16 vCPUs (AMD EPYC).", "r²SCAN single point (12 atoms, 300 k-points): 26 s on 16 vCPUs (AMD EPYC).", "Together these used 10 vCPU-minutes."]}}